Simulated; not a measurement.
{"formula": "BaCuGa", "space_group": "P-1", "property": "relaxed structure and formation energy", "method": {"name": "r²SCAN+rVV10", "program": "dft", "known_error": "On layered crystals in our tests, it missed measured formation enthalpies by 0.08 eV per atom and volumes by 1.9% on average. Its competing phases and elements may have used any of our builds. Put on one zero, their energies agreed within 0.13 meV per atom in nine of ten, but about one magnetic run in fifty ended in another state."}, "notes": ["DFT took every step of the relaxation. No distortion of lower symmetry was looked for, except any that an order of spins or orbitals brings, so the crystal may be unstable against one.", "The hull is built from a list of measured and predicted phases of these elements, in the same method. Most of those were relaxed by a learned potential and then loosely by DFT, which in a few left the potential's cell as it was.", "In our tests the cohesive energies of 22 transition metals missed by 0.4 eV per atom on average, and a compound carries its elements' errors in proportion.", "The states at the Fermi level are averaged over about 0.1 eV.", "The formation energy is relative to bcc Ba, fcc Cu and α-Ga."], "caution": "Some of these results are doubtful; see the notes after them.", "values": {"formation_energy_eV_per_atom": -0.279, "energy_above_hull_meV_per_atom": 61, "cohesive_energy_eV_per_atom": 3.41, "band_gap_eV": 0.0, "states_at_fermi_level_per_eV_per_atom": 0.51, "unenhanced_sommerfeld_coefficient_mJ_per_K2_per_mol_of_atoms": 1.2, "density_g_per_cm3": 5.12, "volume_Å3_per_atom": 29.28, "magnetic_order": "ferromagnetic", "kind_of_order_is_decided_in_this_method": false, "net_moment_μB_per_formula_unit": 0.36, "dimensions_of_bonding": 2, "is_polar": false, "nearest_neighbours_Å": {"Cu–Ga": 2.43, "Ba–Cu": 3.2}, "neighbours": {"Ba": "2 Cu at 3.20 and 3.23 Å and 5 Ga at 3.33 to 3.84 Å [2 more Cu at 3.74 to 3.84 Å]", "Cu": "4 Ga (1 at 2.43 and 3 at 2.45 Å), 2 Cu at 2.63 and 2.70 Å and 2 Ba at 3.20 and 3.23 Å [1 more Cu at 3.20 Å]", "Ga": "4 Cu (1 at 2.43 and 3 at 2.45 Å), 1 Ga at 2.91 Å and 5 Ba at 3.33 to 3.84 Å [1 more Ga at 3.71 Å]"}, "lowest_mixture_of_other_formulas": [{"formula": "BaGa", "space_group": "P-1", "share_of_atoms": 0.667, "formation_energy_eV_per_atom": -0.496, "structure_is_by_analogy": true}, {"formula": "Cu", "share_of_atoms": 0.333}], "energy_above_that_mixture_meV_per_atom": 52}, "structure": {"cell": {"a": 4.303, "b": 4.416, "c": 9.344, "alpha": 92.31, "beta": 92.51, "gamma": 97.43}, "sites": [["Ba", "2i", 0.2182, 0.2298, 0.2911], ["Cu", "2i", 0.2215, 0.8207, 1.0009], ["Ga", "2i", 0.2867, 0.317, 0.8952]], "relaxed_in": "r²SCAN+rVV10", "before_relaxation": {"source": "a calculated one from the Alexandria database", "space_group": "P-1", "cell": {"a": 4.372, "b": 4.56, "c": 8.812, "alpha": 93.1, "beta": 91.62, "gamma": 93.98}, "sites": [["Ba", "2i", 0.2358, 0.2394, 0.2994], ["Cu", "2i", 0.239, 0.8213, 0.9972], ["Ga", "2i", 0.2653, 0.3089, 0.8789]]}}, "notes_on_the_results": {"notes": ["The strongest bonds, judged by their lengths, form layers, and the shortest contact between those is Ba–Ba at 4.81 Å.", "Started from a learned potential's guess instead, DFT relaxes the crystal into another form, which isn't clearly lower.", "The crystal lies 61 meV per atom above another structure of this formula, one from Alexandria in space group P2_13. That structure has a formation energy of −0.339 eV per atom and 25.2 Å³ per atom, and is listed with 12 atoms in its primitive cell. On its own mesh of k-points, that structure's gap is zero in r²SCAN+rVV10.", "The magnetic order is undecided, since no order with opposed spins was tried. DFT often gives a metal weak moments that the real one lacks, so this one's may not be real."]}, "run_times": {"relaxation_and_ground_state": ["The learned potential PET-MAD, first guess at the structure, which DFT may not use (6 atoms): 16 s on 4 vCPUs (AMD EPYC).", "r²SCAN+rVV10 single point, 5 runs (6 atoms): from 24 s (60 k-points, spin-polarised) to 34 s (192 k-points, light settings) on 4 vCPUs, summing to 2.5 min.", "r²SCAN+rVV10 single point, 10 runs (spin-polarised, light settings): from 10 s (6 atoms, 192 k-points) to 26 s (12 atoms, 112 k-points) on 16 vCPUs (AMD EPYC), summing to 2.8 min.", "r²SCAN+rVV10 relaxation, 10 runs (6 atoms): from 13 s (96 k-points, spin-polarised, 3 steps) to 1.7 min (252 k-points, spin-polarised, 14 steps) on 16 vCPUs (AMD EPYC), summing to 6.9 min.", "r²SCAN+rVV10 single point with band energies (6 atoms, 528 k-points, bands at 709 k-points, spin-polarised): 55 s on 16 vCPUs (AMD EPYC).", "Together these used 3.0 vCPU-hours."]}}